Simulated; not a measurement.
{"formula": "Ti3MoC3", "space_group": "Cmcm", "property": "orbital make-up of the electronic states", "method": {"name": "r²SCAN, with Löwdin's projections of the states", "program": "our DFT code", "known_error": "In our tests on 61 crystals, our DFT code and VASP agreed within 0.05 eV on a centre and 1 point on a share nine times in ten, but another choice of orbitals often changes a share by 10 to 60% of itself, and typically moves a centre by 0.1 eV, or by 0.3 for an early metal's d and 0.7 for a metal's p."}, "notes": ["Our DFT code projects the states on free atoms' orbitals, made orthogonal by Löwdin's method, and our own script averages over energy, so counts and shares are approximate.", "A shell's centre is the mean energy of the middle 80% of its filled states, over all its element's atoms, and its marks are the means around their 10% and 90% points. Its count includes its share of the bonds, so a formally empty shell has one too.", "Energies are from the Fermi level, and states are counted down to −17 eV. A shell may have gaps between its marks, so its centre is a mean and needn't be a level. Weight in a distant band can pull a mark far out, and the centre too.", "Densities of states are of both spins, and are converged to about 5%, except beside narrow peaks and in dips. Those at the Fermi level are averaged over about 0.1 eV, so beside a steep edge they take in its tail.", "The rest of the states lies in shells that aren't named, such as most elements' outer s, or in no orbital, as between the atoms. Most metals' empty p shells aren't projected on, so their neighbours' counts and shares take in part of that weight."], "structure": {"cell": {"a": 8.65, "b": 8.43, "c": 4.321}, "sites": [["Ti", "4c", 0, 0.1199, 0.25], ["Ti", "8g", 0.2382, 0.8721, 0.25], ["Mo", "4c", 0, 0.6051, 0.25], ["C", "4c", 0, 0.8675, 0.25], ["C", "8g", 0.2501, 0.625, 0.25]], "relaxed_in": "r²SCAN", "starting_structure": "a calculated one from the Alexandria database"}, "values": {"filled_shells": {"Ti 3d": {"electrons_per_atom": 2.8, "centre_eV": -3.09, "lower_mark_eV": null, "upper_mark_eV": -0.8}, "Mo 4d": {"electrons_per_atom": 5.0, "centre_eV": -2.7, "lower_mark_eV": -6.2, "upper_mark_eV": -0.8}, "C 2p": {"electrons_per_atom": 3.3, "centre_eV": -3.63, "lower_mark_eV": -5.4, "upper_mark_eV": -1.8}}, "states_at_the_fermi_level_per_eV_per_atom": 0.28, "mean_states_per_eV_per_atom_in_ranges_from_the_fermi_level": {"−1.5 to 0 eV": 0.37, "−0.3 to 0 eV": 0.21, "0 to 0.3 eV": 0.41, "0 to 1.5 eV": 0.44}, "shares_at_the_fermi_level_percent": {"Ti 3d": 54, "Mo 4d": 29, "C 2p": 13, "the rest": 4}, "states_at_the_fermi_level_per_eV_per_atom_of_its_element": {"Ti 3d": 0.36, "Mo 4d": 0.58, "C 2p": 0.089}}, "ground_state": {"method": "r²SCAN", "program": "our DFT code", "energy_above_hull_meV_per_atom": 81, "magnetic_order": "none"}, "notes_on_the_results": {"notes": ["Part of Ti 3d lies far down, among the s bands, which pull its lower mark down to −8.0 eV, so that isn't given as a value.", "Within 1.5 eV of the Fermi level the density of states, per eV and atom and averaged over about 0.1 eV, is highest (0.54) at the upper end of that range. Within 1.5 eV of the Fermi level it is lowest (0.19) at −0.25 eV."]}, "run_times": {"this_property": ["Our DFT code, r²SCAN single point with density of states (14 atoms, 288 k-points, 1,815-point k-mesh for the density of states): 23 s on 16 vCPUs (AMD EPYC)."]}}